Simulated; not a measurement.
{"formula": "Bi2TeSeBr2", "space_group": "P3m1", "property": "orbital make-up of the electronic states", "method": {"name": "r²SCAN+rVV10, with Löwdin's projections of the states", "program": "our DFT code", "known_error": "In our tests on 61 crystals, our DFT code and VASP agreed within 0.05 eV on a centre and 1 point on a share nine times in ten, but another choice of orbitals often changes a share by 10 to 60% of itself, and typically moves a centre by 0.1 eV, or by 0.3 for an early metal's d and 0.7 for a metal's p."}, "notes": ["Our DFT code projects the states on free atoms' orbitals, made orthogonal by Löwdin's method, and our own script averages over energy, so counts and shares are approximate.", "A shell's centre is the mean energy of the middle 80% of its filled states, over all its element's atoms, and its marks are the means around their 10% and 90% points. Its count includes its share of the bonds, so a formally empty shell has one too.", "Energies are from the valence-band top, and states are counted down to −17 eV. A shell may have gaps between its marks, so its centre is a mean and needn't be a level. Weight in a distant band can pull a mark far out, and the centre too.", "The shares of the highest filled and the lowest empty state are means over any states that are degenerate with them. Those within 0.3 eV can differ, since a flatter band nearby can outweigh that state.", "The rest of the states lies in shells that aren't named, such as most elements' outer s, or in no orbital, as between the atoms.", "These states are calculated without spin–orbit coupling, which would split Bi 6p, Br 4p, Se 4p and Te 5p, and could mix or swap the make-up of the band edges.", "The remaining notes are on the crystal's structure and ground state.", "The ground state's two gaps alone don't show whether spin–orbit coupling has inverted the bands.", "Without spin–orbit coupling, the gap in r²SCAN+rVV10 of a compound of Pb, Bi or Po can be far wider than the real one, as it is in PbTe and Bi₂Te₃.", "With spin–orbit coupling a gap in r²SCAN+rVV10 is usually too narrow, unless the bands are inverted, so it needn't be nearer the real one than the gap without."], "structure": {"cell": {"a": 4.204, "c": 13.073}, "sites": [["Bi", "1a", 0, 0, 0], ["Bi", "1b", "1/3", "2/3", 0.4808], ["Te", "1a", 0, 0, 0.6167], ["Se", "1b", "1/3", "2/3", 0.1145], ["Br", "1c", "2/3", "1/3", 0.3358], ["Br", "1c", "2/3", "1/3", 0.8541]], "relaxed_in": "r²SCAN+rVV10", "starting_structure": "a calculated one from the Open Quantum Materials Database"}, "values": {"filled_shells": {"Bi 6s": {"electrons_per_atom": 2.0, "centre_eV": -10.18, "lower_mark_eV": -12.9, "upper_mark_eV": -3.9}, "Bi 6p": {"electrons_per_atom": 2.3, "centre_eV": null, "lower_mark_eV": null, "upper_mark_eV": -1.3}, "Te 5s": {"electrons_per_atom": 1.9, "centre_eV": -10.18, "lower_mark_eV": -12.1, "upper_mark_eV": -7.0}, "Te 5p": {"electrons_per_atom": 4.2, "centre_eV": -1.71, "lower_mark_eV": -4.5, "upper_mark_eV": -0.5}, "Se 4p": {"electrons_per_atom": 4.4, "centre_eV": -2.14, "lower_mark_eV": -4.8, "upper_mark_eV": -0.8}, "Br 4p": {"electrons_per_atom": 5.4, "centre_eV": -2.45, "lower_mark_eV": -4.0, "upper_mark_eV": -1.0}}, "shares_within_0.3_eV_of_the_valence_band_top_percent": {"Te 5p": 48, "Br 4p": 22, "Bi 6p": 10, "Bi 6s": 10, "Se 4p": 7, "Te 5s": 1, "the rest": 2}, "shares_within_0.3_eV_of_the_conduction_band_bottom_percent": {"Bi 6p": 73, "Br 4p": 9, "Se 4p": 3, "Te 5p": 1, "Te 5s": 1, "the rest": 13}, "shares_of_the_highest_filled_state_percent": {"Te 5p": 41, "Se 4p": 22, "Br 4p": 18, "Bi 6s": 10, "Bi 6p": 6, "the rest": 2}, "shares_of_the_lowest_empty_state_percent": {"Bi 6p": 76, "Br 4p": 8, "Te 5s": 1, "Te 5p": 1, "the rest": 14}}, "ground_state": {"method": "r²SCAN+rVV10", "program": "our DFT code", "energy_above_hull_meV_per_atom": 9, "magnetic_order": "none"}, "notes_on_the_results": {"notes": ["Part of Bi 6p lies far down, among the s bands, which pull its lower mark down to −10.0 eV, and can pull its centre too, which comes out at −3.56 eV, so neither is given as a value."]}, "run_times": {"this_property": ["Our DFT code, r²SCAN+rVV10 single point with density of states (6 atoms, 147 k-points, 1,125-point k-mesh for the density of states): 30 s on 16 vCPUs (Intel Xeon)."]}}